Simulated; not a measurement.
{"fragment": "CH3C", "formula": "C2H3", "face": "tetragonal WSi₂(112)", "about": "Part of a network of reactions for the thermal atomic layer deposition of WSi2 on itself. The slab was cut from the crystal at rev-vdW-DF2's lattice (a = 3.226, c = 7.858 Å), and is 8.4 Å thick, with its lowest 57% of atoms held and Si outermost. In rev-vdW-DF2 it had the lowest surface energy of 19 endings of 9 low-index faces that aren't polar, each in its smallest cell, at chemical potentials midway between those of the film's equilibria with its two neighbouring solids. In rev-vdW-DF2's tests of this slab with Cl, CO and an adatom, a finer k-mesh than the energies' moved an energy of adsorption by up to 0.005 eV (0.3%), a wider cell (where the site was the same) by 0.04 eV (2.4%), and more held layers by 0.09 eV (5.5%), where the percentages are of those energies' mean size. Its outer atoms shift off their symmetric places, in patterns that lie within 0.02 eV a cell of one another. The film is taken to be this form of the crystal, though it may grow in another, or be amorphous.", "method": "Plane-wave PAW DFT. rev-vdW-DF2 made the structures and vibrations, from starts that learned potentials proposed, and r²SCAN+rVV10, optB88-vdW and RPBE are single points on those structures. optB88-vdW is close kin to rev-vdW-DF2, so their agreement shows little, and RPBE has no dispersion, so it binds large fragments too weakly. A star marks what is adsorbed. Each fragment is alone in its cell on a clean face, where a film that grows is crowded and rough. Energies are electronic, with no zero-point energy unless they say so. The slab is W24Si60, with its lowest 48 atoms held, in a cell of 1.24 nm² by 25 Å, with a dipole correction. Its k-mesh is 2×2 shifted for structures and 3×3 for energies, which are extrapolated from a Gaussian smearing of 0.2 eV. Each energy had a search for lower electronic states. rev-vdW-DF2's also tested for a magnet, and the other methods have spin only where it found one. Free molecules and solids were relaxed in rev-vdW-DF2 too, in cells and meshes of their own, and each method has one cutoff for them and the slab. Atoms count as bonded within 1.22 times the sum of their covalent radii plus 0.1 Å, and hollows of different stacking aren't told apart. Wavenumbers are with the slab held still, so by the reduced mass the stretch of a bond to one of its atoms is too low, by up to about half where that atom is much the lighter.", "search": "The learned potential PET-MAD relaxed 40 starts, which were made by docking it at random sites. It then tried 16 changes to the lowest. Another learned potential relaxed 96 more starts. DFT relaxed 2 of the proposed structures.", "known_errors": ["Against 9 binding energies of H, O and small molecules on Ru, Rh and Ir, derived from measurements, the mean absolute error was 0.33 eV (29% of the mean size) in rev-vdW-DF2, 0.49 (43%) in r²SCAN+rVV10, 0.33 (29%) in optB88-vdW and 0.29 (25%) in RPBE. In rev-vdW-DF2, all of them were too strong. RPBE's error is mostly that of NH₃ and two alkanes, which it binds too weakly or not at all. In rev-vdW-DF2, 7 differences between them of over 0.2 eV (0.61 on average) were 25% off, and 100% had the right sign. So rev-vdW-DF2 missed our pass mark (0.2 eV and 25%, with differences under 50% off and 85% right in sign). Trends between faces are barely tested. No measured case had a halogen, a precursor or a large ligand, or was on Mo or a compound.", "A random 75 early fragments were searched again, about three times as hard and from another seed. In rev-vdW-DF2 that found a state over 0.1 eV lower (3% of a mean formation energy) in 6 of them, by at most 0.8 eV. The larger ones among them had had about 50 to 65 starts on PET-MAD, where later ones have 112."], "formation_energy_eV": {"reaction": "2 CH4(g) → CH3C* + 2.5 H2(g)", "rev-vdW-DF2": 1.34, "r²SCAN+rVV10": 1.5, "optB88-vdW": 1.32, "RPBE": 2.02, "range": "0.70 eV, 45% of their mean size (0.18 eV without RPBE)", "signs": "agree"}, "in_rev-vdW-DF2": {"bonded": "C to 2 Si and 1 W", "bonds_to_the_slab_Å": {"C1–Si(s)": [1.84, 1.87], "C1–W(s)": [2.29]}, "own_bonds_Å": {"C1–C2": 1.52, "C2–H3": 1.1, "C2–H4": 1.1, "C2–H5": 1.1}, "bader_charge_e": -1.61, "bader_charges_e": {"C1": -1.67, "C2": 0.05, "H3": 0.0, "H4": -0.0, "H5": 0.0}, "work_function_eV": {"clean": 4.63, "with_it": 4.43}, "d_band_centre_of_the_bonded_atoms_when_clean_eV": -0.31, "largest_move_of_a_slab_atom_Å": 0.49, "wavenumbers_cm-1": "149 167 226 355 401 638 998 1030 1064 1349 1426 1427 2906 2968 2975", "structure_Å": "C1 0.00 0.00 0.60; C2 -0.46 -0.30 2.02; H3 -0.28 0.56 2.68; H4 -1.53 -0.53 2.05; H5 0.09 -1.16 2.43; W(s) -0.05 -1.44 -1.18; Si(s) -1.02 1.06 -0.50; Si(s) 1.79 0.11 0.09"}, "run_times": ["a search for a fragment's poses with the learned potential PET-MAD (89 atoms): 216 s on 16 vCPUs (Intel Xeon).", "relaxations with a learned potential, and not DFT (89 atoms): 9 s on one shared H100.", "rev-vdW-DF2 relaxation of a slab, 3 runs (84 to 89 atoms): 26 to 258 s each on 16 vCPUs (AMD EPYC).", "rev-vdW-DF2 single point on a slab, with a search for lower electronic states, 3 runs (84 to 89 atoms): 16 to 228 s each on 16 vCPUs (AMD EPYC).", "r²SCAN+rVV10 single point on a slab, with a search for lower electronic states, 2 runs (84 to 89 atoms): 82 to 108 s each on 16 vCPUs (AMD EPYC).", "optB88-vdW single point on a slab, with a search for lower electronic states, 2 runs (84 to 89 atoms): 29 to 119 s each on 16 vCPUs (AMD EPYC, Intel Xeon).", "RPBE single point on a slab, with a search for lower electronic states, 2 runs (84 to 89 atoms): 19 to 131 s each on 16 vCPUs (AMD EPYC, Intel Xeon).", "rev-vdW-DF2 force constants of an adsorbate by finite differences in the DFT code (89 atoms): 350 s on 16 vCPUs (AMD EPYC)."]}